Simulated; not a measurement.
{"formula": "Na2RhNpSe4", "space_group": "P2/m", "property": "refractive index and optical absorption", "method": {"name": "r²SCAN by independent particles, moved to HSE06's gap, without excitons, local fields, phonons or spin–orbit coupling", "program": "dft", "known_error": "In our test on PbTe, whose gap spin–orbit coupling nearly closes, this method falsely made it a solar cell of 28% efficiency."}, "notes": ["Spin–orbit coupling, which is left out, splits a partly filled f shell, and may change the gap and this spectrum markedly.", "The onsets share the error of HSE06's gap. We have no test on such magnets, and in our tests on four magnetic dioxides of actinides HSE06 missed the measured gap by 0.3 eV on average.", "The remaining notes are on the crystal's structure and ground state.", "A partly filled 5f shell has several states in r²SCAN, and a calculation can end in one that is up to 0.1 eV per atom above the lowest, with another gap and another ranking of the magnetic orders.", "The ground state's moments on neptunium are the spins alone, without the orbital moments that spin–orbit coupling brings. The real moments on neptunium, and their order, may be quite different, or they may vanish.", "r²SCAN puts the filled 5f levels of neptunium too high and the empty ones too low, so the real gap may be much wider than r²SCAN's.", "The ground state's two gaps alone don't show whether spin–orbit coupling has inverted the bands.", "r²SCAN can choose the wrong magnetic order, or give one to a crystal that really has none."], "caution": "Some of these results are doubtful; see the notes after them.", "structure": {"cell": {"a": 6.571, "b": 4.008, "c": 7.429, "beta": 108.18}, "sites": [["Na", "1a", 0, 0, 0], ["Na", "1e", 0.5, 0.5, 0], ["Rh", "1f", 0, 0.5, 0.5], ["Np", "1g", 0.5, 0, 0.5], ["Se", "2m", 0.2029, 0, 0.7056], ["Se", "2n", 0.2311, 0.5, 0.2667]], "relaxed_in": "r²SCAN", "starting_structure": "a calculated one from the Alexandria database"}, "values": {"refractive_index_at_long_wavelengths": 3.39, "electronic_permittivity": 11.7, "refractive_index_at_589_nm": 2.63, "refractive_index_at_589_nm_by_polarisation": {"along a": 2.09, "along b": 2.77, "perpendicular to the ab plane": 3.02}, "birefringence_at_long_wavelengths": 1.037, "birefringence_at_589_nm": 0.936, "abbe_number": null, "onset_of_direct_absorption_at_1_per_μm_eV": 0.87, "onset_above_band_gap_eV": 0.15, "onset_of_direct_absorption_at_10_per_μm_eV": 1.01, "direct_absorption_at_589_nm_per_μm": 17, "efficiency_of_an_ideal_solar_cell_0.5_μm_thick_by_direct_absorption_percent": 20.9}, "ground_state": {"method": "r²SCAN", "program": "dft", "energy_above_hull_meV_per_atom": 98, "magnetic_order": "antiferromagnetic"}, "notes_on_the_results": {"notes": ["Spin–orbit coupling takes much of r²SCAN's gap, so this spectrum, which lacks it, may be far from the real one.", "Every transition is moved up by 0.57 eV, which makes the least direct gap 0.86 eV, as in HSE06. The band gap in HSE06 is 0.72 eV, and without phonons nothing is absorbed between the two.", "The transition across r²SCAN's least direct gap is weak: its Kane energy 2|p|²/m is 0.09 eV, as a mean over polarisations. No transition at that point up to 3.0 eV higher has a mean Kane energy of 1 eV.", "Some polarisation reaches 1 per μm at 0.86 eV, and at 0.97 eV all of them do, a spread of 0.12 eV. The first polarisation lies along b and the last perpendicular to the ab plane, 90° apart.", "Up to 8 eV, the mean ε₂, smoothed by 0.1 eV, has peaks of 12 at 1.1 eV, 7.6 at 3.0 eV, 6.9 at 4.4 eV and 7.1 at 5.4 eV.", "Light of 589 nm lies above the direct gap, so the index there is the real part of a complex one, which we haven't tested and which can change fast with the wavelength. The mean index rises by 0.3827 from 656 to 486 nm, for an Abbe number of 4.3, which doesn't count, since the crystal absorbs at or near those wavelengths.", "The mean indices, the absorption, its onsets and the efficiency are from n and k averaged over the three principal polarisations, whose permittivities are the eigenvalues of the complex tensor. The electronic permittivity is the mean of those eigenvalues in the static limit, and so needn't be the mean index squared. At 589 nm the three polarisations have indices of 2.09, 2.77 and 3.02, and coefficients 4πk/λ of 34, 13 and 4.8 per μm. The onsets that are given for single polarisations are for linear ones, which needn't be these. Where the polarisations differ much, a real film or powder can be far from their mean, depending on its grains' size and orientation.", "Sunlight (AM1.5G) offers 59.9 mA/cm² above the band gap of 0.72 eV, of which a film 500 nm thick on a mirror, with no reflection at its front, absorbs 52.1 by direct transitions. With only the radiative loss of a perfect absorber with that gap, a film's efficiency would be 20.9%. That is as uncertain as the absorption near the edge.", "The shift exceeds the gap that it corrects, so the strength of the absorption near the edge is uncertain. Where that absorption is strong, the index is uncertain too, even at long wavelengths. A first run for the transitions at the least direct gap, which isn't listed, settled in another electronic state. It was repeated from the ground state's saved density, and its time includes finding that density again. That density is from an SCF without the optical output, with a smearing of 0.05 eV, starting moments of up to 3.46 μB (the ground state's reach 3.46) and the setting mixing: {negative_modes: turned}. The listed iterations are the optical run's alone. In a magnet one shift for all transitions is crude, and those within an ion's own shell, which colour many such crystals, are missing. With Np, spin–orbit coupling could lower the edge by anything from almost nothing to about 1.2 eV, and no value from this spectrum is corrected for that. If p, d or f levels of Np form a band edge, spin–orbit coupling mixes them, which can brighten a weak or forbidden transition, though not one that parity forbids, and can shrink the spread between polarisations. r²SCAN misplaces the f levels of Np, so the transitions from or to them are unreliable.", "The remaining notes are on the crystal's structure and ground state.", "A run with spin–orbit coupling can settle in several states, so it was started both afresh and from the saved density of a run without the coupling. The start from the density gives the values with the coupling, since it ended 114 meV per Np atom below the fresh start, which had no gap, or one under 0.05 eV. These starts can't rule out a still lower state. Each run that read the density was on the DFT code, and its time includes a repeat of the run that saved it."]}, "run_times": {"this_property": ["HSE06 single point with band energies, 4 runs (16 atoms, 24 k-points, spin-polarised): from 8.2 min (bands at 10 k-points) to 8.9 min (bands at 9 k-points) on 16 vCPUs (AMD EPYC), summing to 34 min.", "PBEsol+U single point, 2 runs (16 atoms, 8 k-points, spin-polarised): 7 to 25 s each on 4 vCPUs (AMD EPYC).", "PBEsol+U search for the lowest filling of the orbitals (16 atoms, 8 k-points, spin-polarised, light settings): 18 s on 4 vCPUs (AMD EPYC).", "r²SCAN single point with independent-particle optics, 2 runs (16 atoms, 288 k-points, spin-polarised): 4.7 min (1 k-point for the optics, 55 empty bands) and 36 min (103 empty bands, k·p interpolation between the k-points) on 16 vCPUs.", "Together these used 20 vCPU-hours."]}}